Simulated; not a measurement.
{"formula": "Fe2V2O7", "space_group": "C2/m", "property": "Bader charges", "method": {"name": "r²SCAN+U (U = 2.5 eV on Fe and 1 eV on V), with Bader's analysis of the density", "program": "our DFT code", "known_error": "In our tests on over 100 crystals, our DFT code's and VASP's mean charges of an element differed by 0.01 e in the median, and by about 0.3 e at most, in perchlorates, where our DFT code's match a calculation with all the electrons."}, "notes": ["Sites are numbered by element in the order of the structure's list, and are given only where an element's atoms differ by 0.05 e or more.", "A Bader charge is not an oxidation state: in a salt it's usually smaller, and in an alloy it also counts how the atoms share the space.", "Our own script averages the atoms' charges, and gives any maximum of the density on a bond between two like atoms of a non-metal or metalloid to those atoms.", "The remaining notes are on the crystal's structure and ground state.", "In our tests on oxides, the gap in r²SCAN with a U missed measured ones by 0.5 eV on average, and was about as often too wide as too narrow.", "r²SCAN+U can choose the wrong magnetic order, or give one to a crystal that really has none."], "values": {"mean_charges_e": {"Fe": 1.57, "V": 2.32, "O": -1.11}, "charges_of_unlike_sites_e": {"O1": -1.04, "O2": -1.15, "O3": -1.11}, "mean_basin_volumes_Å3": {"Fe": 10.1, "V": 7.0, "O": 14.4}}, "structure": {"cell": {"a": 6.413, "b": 8.747, "c": 4.919, "beta": 101.21}, "sites": [["Fe", "4g", 0, 0.3106, 0], ["V", "4i", 0.2467, 0, 0.398], ["O", "2c", 0, 0, 0.5], ["O", "4i", 0.4161, 0, 0.7201], ["O", "8j", 0.2367, 0.1638, 0.2061]], "relaxed_in": "r²SCAN+U (U = 2.5 eV on Fe and 1 eV on V)", "starting_structure": "a calculated one from the Open Quantum Materials Database"}, "ground_state": {"method": "r²SCAN+U", "program": "our DFT code", "energy_above_hull_meV_per_atom": 33, "magnetic_order": "antiferromagnetic"}, "notes_on_the_results": {"notes": ["The remaining notes are on the crystal's structure and ground state.", "The crystal's relaxation began in space group P1 with 11 atoms in the primitive cell, and ended within 0.03 Å of the higher symmetry of space group C2/m."]}, "run_times": {"this_property": ["Our DFT code, r²SCAN+U single point with Bader charges (22 atoms, 144 k-points, spin-polarised): 54 s on 16 vCPUs (AMD EPYC)."]}}